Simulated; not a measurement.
{"material": "amorphous SiO₂/largely crystalline HfO₂ with an oxide layer of 75% U and 25% Al", "family": "dipole layers between amorphous silica and largely crystalline hafnia", "design": {"dopant": "U", "codopant": "Al", "share": 25}, "added_cations_1e14_per_cm2": {"Al": 1.81, "U": 5.44}, "method": "Learned potentials made this structure. NEP89 quenched the two films, and PET-MAD relaxed them, and then, with every mass set to 25 u, melted the middle of the stack at 5000 K, held it at 3200 K for 4.5 ps, cooled it to 1400 K in 9 ps and then to 100 K, and relaxed it. r²SCAN at 500 eV (PAW, Γ point, dipole correction) then relaxed it for up to 12 steps, towards 0.12 eV/Å. Atoms tagged 0 stayed where the potentials put them, and those tagged 2 moved as one body. The undoped stacks' and crystalline oxides' values were calculated beforehand in the DFT code, with the same PAW files. A threshold shift is the vacuum step of a blank, which is the same stack with a layer of HfO₂, less this stack's.", "check_against_measurements": "This method missed its check: for six elements, differences between mean shifts were 0.32 V off, where 0.25 was allowed and predicting no change gives 0.44. That supports a large change's direction, and not its size. The other quantities are unchecked. Measured with Al alone, in other stacks: +40 mV for each 10¹⁴/cm² (Suarez-Segovia et al., IEEE Electron Device Letters), and +0.12 V for 0.56 nm of its oxide (Zheng et al., IEEE Transactions on Electron Devices, 2022). No measured shift was compared for U.", "limits": "There is no silicon channel, gate metal or fixed charge, and the layer was put at the interface by hand. The potentials have no explicit long-range electrostatics. PET-MAD's energies favour large dipoles more than r²SCAN's do, so it probably exaggerates differences between layers. The slab's free faces can set its gap. The melt's height is fixed by an assumed volume for each oxide, which the added thickness mostly repeats.", "note": "This is one small glass. Its step scatters from glass to glass by 0.6 to 1.2 V, depending on the layer, so only the mean of many is a prediction. A state's shares are as the DFT code divides it among the atoms, and another division would give other shares.", "zero_of_the_shifts": "The blank only adds HfO₂ to HfO₂, which should shift nothing, yet its vacuum step lies 0.26 ± 0.05 V from that of the stack with no layer, for an unknown cause. So the zero of these shifts is unsure by about that much, and those from the blank were mostly more negative than the measured ones. This layer's mean shift is negative from the blank and positive from the stack with no layer, so the calculation doesn't show which way it moves a threshold.", "threshold_shift_of_all_cells_V": {"mean": -0.113, "standard_error": 0.063, "cells": 118, "mean_from_the_stack_with_no_layer": 0.161}, "r2SCAN": {"vacuum_step_hafnia_less_silica_eV": -1.668, "slab_gap_eV": 1.687, "highest_filled_state_shares": {"Si": 0.02, "O": 0.66, "Hf": 0.0, "U": 0.32, "Al": 0.0}, "lowest_empty_state_shares": {"Si": 0.0, "O": 0.09, "Hf": 0.0, "U": 0.91, "Al": 0.0}, "threshold_shift_V": 0.427, "largest_force_left_eV_per_angstrom": 0.082, "dopants": {"Al": {"effective_coordination_number": 4.23, "oxygen_bond_angstrom": 1.804, "share_of_its_oxygens_on_Si": 0.33, "share_of_its_oxygens_on_Hf": 0.56}, "U": {"effective_coordination_number": 3.57, "oxygen_bond_angstrom": 1.933, "share_of_its_oxygens_on_Si": 0.13, "share_of_its_oxygens_on_Hf": 0.43}}, "Si_O_Si_bridges": 44, "oxygens_on_one_Si": 8, "O_O_bonds": 0}, "structure_from_the_learned_potentials": {"cell_angstrom": [10.5, 10.5, 30.0], "elements": "Si Si O O O O Si Si O Si Si Si O O Si O O O O O Si Si Si O Si Si O O Si Si O Si O O O O O Si Si O O O O O O O O O O O Si O Si O O O Si O O O Si O O O O O O O O Si Si O O O O O Hf Hf Hf O O O Hf O O O O O Hf O Hf O Hf O O O O Hf O O Hf O Hf Hf Hf O O Hf Hf O Hf O O O O O Hf O O O O O Hf Hf Hf O Hf O Hf O O O O O O Hf O O O O O Hf O Hf O O U U U U U O Al O O O O O O O O O Al O U O O O O O O O O", "tags": "11101110100010000010101010011111000100001110011001001010010111100110010111211111121212222121212112221222111211222212111221212112221111222222112111111111111111111111111111111", "positions_angstrom": [[0.428, 9.256, 9.929], [8.415, 0.792, 9.146], [2.147, 5.931, 9.656], [2.651, 1.291, 7.185], [1.221, 8.413, 8.794], [8.295, 9.767, 11.689], [4.789, 0.903, 12.578], [8.625, 1.405, 6.075], [3.712, 0.434, 18.306], [2.862, 2.906, 7.115], [1.826, 6.92, 8.468], [10.411, 3.842, 6.026], [4.203, 0.218, 11.23], [6.499, 3.457, 7.349], [7.624, 4.631, 7.393], [4.256, 3.054, 6.194], [7.015, 5.874, 6.569], [8.949, 10.359, 5.653], [8.301, 7.123, 12.358], [7.37, 8.236, 5.527], [7.764, 0.005, 13.039], [3.783, 0.12, 7.222], [2.62, 4.404, 9.881], [3.461, 9.398, 6.191], [8.579, 8.217, 11.253], [7.291, 8.768, 8.733], [8.755, 1.414, 7.718], [5.367, 4.939, 15.661], [9.369, 2.664, 12.475], [7.738, 3.774, 10.216], [8.399, 1.498, 13.101], [5.197, 5.984, 14.43], [2.096, 7.242, 5.322], [6.136, 8.044, 7.843], [7.091, 1.838, 5.589], [8.72, 3.852, 11.518], [9.135, 4.276, 6.938], [0.604, 6.722, 5.809], [6.324, 7.329, 6.38], [3.176, 3.6, 8.574], [3.738, 4.396, 11.028], [1.778, 9.733, 10.739], [7.929, 2.148, 9.909], [7.843, 4.937, 8.956], [9.776, 2.42, 5.444], [7.545, 7.917, 10.046], [3.852, 0.667, 13.913], [1.421, 3.504, 6.608], [3.222, 7.095, 7.645], [1.272, 3.724, 10.447], [3.409, 7.758, 6.167], [8.639, 8.682, 7.774], [5.062, 4.031, 11.86], [4.869, 7.239, 5.658], [10.178, 4.731, 16.302], [10.0, 7.893, 5.544], [8.78, 8.806, 6.126], [9.823, 10.444, 9.528], [7.026, 10.352, 8.981], [6.249, 4.009, 10.79], [1.397, 2.265, 11.122], [1.25, 7.114, 15.872], [0.637, 6.049, 13.169], [5.224, 0.85, 6.998], [3.758, 9.966, 8.683], [2.289, 1.485, 9.996], [6.327, 7.119, 14.483], [0.204, 5.249, 5.189], [0.657, 6.54, 7.427], [3.053, 0.044, 10.104], [5.748, 2.313, 6.477], [10.123, 8.167, 10.794], [6.256, 2.755, 21.067], [0.919, 2.45, 21.127], [7.855, 2.457, 24.806], [3.764, 6.738, 14.649], [7.34, 6.019, 19.467], [4.76, 4.161, 20.671], [4.681, 7.766, 20.694], [3.73, 2.101, 20.634], [3.642, 9.655, 20.71], [2.605, 5.962, 24.8], [10.061, 7.674, 20.669], [10.297, 2.46, 24.749], [5.991, 0.645, 19.528], [7.857, 5.956, 24.801], [2.598, 9.461, 24.803], [10.25, 7.712, 22.792], [9.002, 7.709, 24.378], [0.934, 9.368, 21.102], [6.415, 9.457, 23.278], [8.927, 2.435, 20.921], [9.002, 0.706, 24.381], [0.895, 5.988, 21.124], [7.528, 4.203, 22.989], [9.448, 1.754, 16.629], [8.892, 9.432, 20.971], [3.749, 0.708, 24.379], [5.001, 0.707, 22.794], [7.53, 0.704, 22.993], [2.047, 2.484, 19.416], [5.001, 7.706, 22.792], [3.749, 7.71, 24.376], [3.751, 4.209, 24.38], [9.962, 0.696, 20.729], [6.138, 7.748, 19.406], [8.862, 6.012, 20.872], [1.165, 5.962, 23.273], [4.669, 4.164, 17.299], [6.132, 5.878, 21.18], [6.415, 5.956, 23.278], [7.529, 7.708, 22.991], [5.001, 4.207, 22.796], [10.252, 0.708, 22.793], [6.069, 9.435, 21.261], [10.298, 5.961, 24.746], [2.221, 5.914, 19.298], [8.979, 6.954, 15.085], [8.569, 0.696, 19.147], [2.279, 7.712, 22.984], [2.28, 0.711, 22.987], [3.384, 3.99, 19.058], [6.414, 2.454, 23.279], [7.316, 9.502, 19.637], [1.162, 9.461, 23.273], [3.358, 7.781, 19.021], [7.389, 2.378, 19.432], [10.293, 9.461, 24.748], [1.166, 2.46, 23.275], [2.604, 2.461, 24.804], [9.514, 9.334, 16.607], [3.99, 2.45, 16.289], [7.29, 6.431, 17.297], [0.876, 4.242, 19.237], [5.04, 9.457, 24.746], [9.002, 4.205, 24.376], [5.046, 2.457, 24.752], [5.048, 5.961, 24.752], [7.85, 9.457, 24.811], [2.28, 4.21, 22.989], [3.59, 5.929, 20.778], [9.933, 4.236, 20.666], [10.252, 4.206, 22.79], [2.107, 9.356, 19.383], [8.356, 4.191, 19.2], [5.236, 5.114, 13.043], [0.106, 5.303, 14.678], [2.926, 7.743, 16.294], [2.746, 2.307, 14.519], [0.357, 0.675, 16.907], [8.224, 7.98, 16.798], [5.722, 4.819, 18.961], [4.738, 0.593, 20.908], [6.926, 9.466, 17.593], [2.147, 4.062, 14.851], [10.409, 1.808, 11.527], [10.047, 3.445, 13.702], [1.698, 9.629, 17.259], [6.178, 0.207, 12.857], [0.901, 7.622, 19.12], [8.648, 7.793, 19.031], [7.998, 9.394, 14.198], [7.851, 7.649, 13.9], [4.386, 8.864, 16.484], [5.204, 0.624, 17.17], [2.208, 2.317, 12.521], [0.905, 0.635, 19.266], [3.185, 5.799, 17.366], [4.911, 2.544, 12.549], [6.04, 2.596, 17.839], [1.607, 2.194, 17.423], [1.327, 0.931, 15.014], [6.271, 0.777, 15.773]]}, "structure_after_r2SCAN": {"cell_angstrom": [10.5, 10.5, 30.0], "elements": "Si Si O O O O Si Si O Si Si Si O O Si O O O O O Si Si Si O Si Si O O Si Si O Si O O O O O Si Si O O O O O O O O O O O Si O Si O O O Si O O O Si O O O O O O O O Si Si O O O O O Hf Hf Hf O O O Hf O O O O O Hf O Hf O Hf O O O O Hf O O Hf O Hf Hf Hf O O Hf Hf O Hf O O O O O Hf O O O O O Hf Hf Hf O Hf O Hf O O O O O O Hf O O O O O Hf O Hf O O U U U U U O Al O O O O O O O O O Al O U O O O O O O O O", "tags": "11101110100010000010101010011111000100001110011001001010010111100110010111211111121212222121212112221222111211222212111221212112221111222222112111111111111111111111111111111", "positions_angstrom": [[0.422, 9.246, 9.915], [8.416, 0.789, 9.14], [2.151, 5.928, 9.654], [2.651, 1.291, 7.185], [1.226, 8.42, 8.777], [8.33, 9.74, 11.727], [4.8, 0.865, 12.559], [8.625, 1.405, 6.075], [3.662, 0.396, 18.411], [2.862, 2.906, 7.115], [1.826, 6.92, 8.468], [10.411, 3.842, 6.026], [4.193, 0.181, 11.233], [6.499, 3.457, 7.349], [7.624, 4.631, 7.393], [4.256, 3.054, 6.194], [7.015, 5.874, 6.569], [8.949, 10.359, 5.653], [8.321, 7.106, 12.364], [7.37, 8.236, 5.527], [7.767, -0.027, 13.06], [3.783, 0.12, 7.222], [2.616, 4.401, 9.881], [3.461, 9.398, 6.191], [8.591, 8.197, 11.251], [7.291, 8.768, 8.733], [8.755, 1.414, 7.718], [5.385, 4.83, 15.694], [9.34, 2.649, 12.483], [7.728, 3.767, 10.21], [8.376, 1.478, 13.109], [5.241, 5.896, 14.476], [2.096, 7.242, 5.322], [6.136, 8.044, 7.843], [7.091, 1.838, 5.589], [8.692, 3.838, 11.532], [9.135, 4.276, 6.938], [0.604, 6.722, 5.809], [6.324, 7.329, 6.38], [3.176, 3.6, 8.574], [3.725, 4.374, 11.041], [1.767, 9.722, 10.734], [7.924, 2.149, 9.9], [7.843, 4.937, 8.956], [9.776, 2.42, 5.444], [7.539, 7.925, 10.056], [3.862, 0.625, 13.905], [1.421, 3.504, 6.608], [3.222, 7.095, 7.645], [1.268, 3.724, 10.461], [3.409, 7.758, 6.167], [8.639, 8.682, 7.774], [5.052, 4.005, 11.86], [4.869, 7.239, 5.658], [10.132, 4.667, 16.353], [10.0, 7.893, 5.544], [8.78, 8.806, 6.126], [9.819, 10.443, 9.536], [7.026, 10.352, 8.981], [6.236, 3.99, 10.789], [1.387, 2.272, 11.148], [1.301, 6.975, 16.0], [0.694, 5.987, 13.256], [5.224, 0.85, 6.998], [3.758, 9.966, 8.683], [2.296, 1.486, 10.041], [6.407, 6.995, 14.53], [0.204, 5.249, 5.189], [0.657, 6.54, 7.427], [3.041, 0.03, 10.102], [5.748, 2.313, 6.477], [10.125, 8.142, 10.769], [6.292, 2.639, 21.118], [0.956, 2.315, 21.17], [7.876, 2.352, 24.866], [3.833, 6.694, 14.741], [7.379, 5.913, 19.518], [4.801, 4.054, 20.73], [4.722, 7.655, 20.754], [3.776, 1.998, 20.701], [3.682, 9.546, 20.782], [2.626, 5.856, 24.86], [10.101, 7.579, 20.726], [10.318, 2.355, 24.809], [5.996, 0.529, 19.548], [7.878, 5.85, 24.861], [2.619, 9.356, 24.864], [10.272, 7.607, 22.852], [9.022, 7.604, 24.439], [0.963, 9.288, 21.155], [6.436, 9.352, 23.339], [8.958, 2.332, 20.993], [9.023, 0.601, 24.441], [0.928, 5.879, 21.182], [7.549, 4.098, 23.049], [9.51, 1.615, 16.661], [8.92, 9.319, 21.039], [3.77, 0.603, 24.439], [5.022, 0.602, 22.854], [7.551, 0.599, 23.053], [2.108, 2.36, 19.463], [5.022, 7.601, 22.852], [3.77, 7.605, 24.436], [3.772, 4.104, 24.441], [9.999, 0.593, 20.792], [6.187, 7.649, 19.472], [8.901, 5.922, 20.915], [1.186, 5.857, 23.333], [4.713, 4.056, 17.345], [6.169, 5.771, 21.227], [6.436, 5.851, 23.338], [7.55, 7.603, 23.051], [5.022, 4.102, 22.856], [10.273, 0.603, 22.853], [6.098, 9.357, 21.312], [10.319, 5.856, 24.806], [2.24, 5.8, 19.395], [9.021, 6.954, 15.127], [8.588, 0.596, 19.224], [2.3, 7.607, 23.045], [2.301, 0.606, 23.048], [3.429, 3.885, 19.104], [6.435, 2.349, 23.339], [7.361, 9.4, 19.71], [1.183, 9.356, 23.334], [3.41, 7.68, 19.073], [7.435, 2.285, 19.498], [10.314, 9.356, 24.808], [1.187, 2.355, 23.336], [2.625, 2.356, 24.865], [9.561, 9.241, 16.678], [4.026, 2.342, 16.341], [7.342, 6.321, 17.342], [0.933, 4.123, 19.32], [5.061, 9.352, 24.806], [9.023, 4.1, 24.436], [5.067, 2.352, 24.813], [5.068, 5.856, 24.812], [7.871, 9.352, 24.872], [2.301, 4.105, 23.049], [3.629, 5.822, 20.841], [9.969, 4.129, 20.729], [10.273, 4.101, 22.851], [2.164, 9.264, 19.452], [8.406, 4.083, 19.269], [5.228, 5.056, 13.074], [0.125, 5.242, 14.748], [2.982, 7.624, 16.416], [2.775, 2.234, 14.548], [0.417, 0.547, 16.961], [8.238, 7.902, 16.851], [5.779, 4.699, 19.013], [4.775, 0.482, 20.975], [6.974, 9.362, 17.642], [2.176, 3.969, 14.928], [10.401, 1.808, 11.549], [10.014, 3.43, 13.717], [1.76, 9.477, 17.317], [6.181, 0.164, 12.851], [0.962, 7.515, 19.197], [8.704, 7.706, 19.048], [7.98, 9.358, 14.229], [7.878, 7.618, 13.906], [4.436, 8.777, 16.543], [5.194, 0.534, 17.27], [2.176, 2.333, 12.575], [0.923, 0.519, 19.283], [3.249, 5.709, 17.426], [4.896, 2.508, 12.544], [6.075, 2.482, 17.885], [1.613, 2.112, 17.461], [1.396, 0.828, 15.068], [6.24, 0.664, 15.854]]}, "run_times": ["melt and quench of 2 cells with the learned potential PET-MAD, 64 runs (173 atoms): 2,999 to 6,741 s each on 4 vCPUs (AMD EPYC, Intel Xeon).", "r²SCAN relaxation, 126 runs (173 atoms): 633 to 6,068 s each on 16 vCPUs (AMD EPYC, Intel Xeon).", "HSE06 single point, 4 runs (173 atoms): 687 to 966 s each on 16 vCPUs (AMD EPYC, Intel Xeon)."]}